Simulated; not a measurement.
{"formula": "Sm2O3", "space_group": "C2/m", "property": "phonon spectrum", "method": {"name": "harmonic phonons by finite displacements in r²SCAN", "program": "Our DFT code for the forces and phonopy 4.13 for the interpolation, with our own scripts for the force constants and sums", "known_error": "In our tests of r²SCAN on insulators without moments, the highest optical frequency at Γ, without any longitudinal shift, was typically 1.3% from the measured one (91 crystals) and the entropy at 298 K 1.2% (62), with nine in ten within about 6 and 4%, but one soft polar mode was 30% too low."}, "notes": ["The force constants are from frozen waves at 6 distinct wavevectors, on a superlattice that is at least 7 Å across.", "The LO–TO splitting is from Born charges and ε∞ found by perturbation theory in our DFT code with r²SCAN.", "The optical frequencies at Γ are without the shift of the longitudinal modes.", "The sums over the modes are given whether or not the crystal survives to each temperature, and leave out anharmonicity and thermal expansion.", "The sums also lack the part of the 4f electrons that are held in the core.", "An instability between the calculated wavevectors could be missed, as could a weak one to a uniform strain.", "The Debye temperature is that of a Debye spectrum with the same mean frequency, and can lie far from the usual one, which rests on the sound waves.", "The dispersion's lines are in the reciprocal axes of the conventional cell, and run from Γ up to the wave that doubles the primitive cell. A point with * is interpolated, which is least sure for the lowest branches, and can make a real mode imaginary. At ζ = 0 the longitudinal modes have their shift for that direction. On a superlattice under 10 Å across, a low mode with * can be off by half or more, as one was in our test of HfVGe. Here the interpolation may well make the lowest modes too soft.", "Wavevectors q are in the reciprocal axes of the conventional cell.", "Our tests of these vibrations against measurement had no crystal with a partly filled 4f shell in the core.", "The remaining notes are on the crystal's structure and ground state.", "A real form can lie above another if it is made at high pressure or temperature. DFT can also misrank two forms, as r²SCAN puts rutile above anatase, and hcp Co above bcc.", "Sm is calculated as trivalent, with its 4f electrons held in the core, so their moment and levels are left out. Its PAW file is pslibrary's, regenerated with an added f projector that was set by agreement with VASP.", "Sm's empty 4f level may really lie below the conduction band, and narrow the gap.", "The gap in r²SCAN is usually too narrow, unless a real 4f level lies inside it."], "caution": "Some of these results are doubtful; see the notes after them.", "values": {"has_imaginary_modes": false, "highest_frequency_cm-1": 607, "optical_frequencies_at_gamma_cm-1": [64, 68, 71, 86, 100, 101, 104, 109, 119, 120, 132, 155, 172, 180, 210, 223, 238, 244, 253, 261, 271, 276, 288, 295, 352, 364, 378, 382, 397, 403, 408, 417, 429, 430, 439, 446, 478, 513, 540, 576, 578, 589], "highest_longitudinal_frequency_at_gamma_cm-1": 607, "frequencies_at_zone_boundary_cm-1": {"q = (1/2, 1/2, 1/2)": [35, 77, 81, 88, 94, 104, 116, 119, 135, 141, 150, 156, 166, 180, 184, 207, 209, 212, 219, 231, 235, 275, 276, 290, 311, 311, 324, 330, 364, 367, 381, 382, 397, 397, 409, 412, 454, 462, 463, 516, 516, 528, 537, 561, 568], "q = (0, 0, 1/2)": [37, 42, 49, 57, 83, 91, 97, 99, 104, 104, 111, 115, 119, 133, 133, 145, 176, 215, 236, 244, 247, 257, 279, 287, 298, 304, 337, 352, 361, 379, 389, 392, 421, 424, 425, 429, 434, 443, 460, 487, 545, 566, 584, 588, 599], "q = (1/2, 1/2, 0)": [38, 67, 77, 98, 103, 105, 109, 123, 127, 130, 147, 148, 176, 185, 194, 197, 200, 210, 220, 232, 234, 276, 289, 293, 299, 311, 328, 340, 364, 368, 374, 385, 390, 405, 410, 419, 452, 458, 460, 507, 509, 536, 539, 559, 574], "q = (1, 0, 0)": [51, 65, 66, 66, 72, 74, 82, 93, 94, 100, 112, 120, 122, 129, 174, 175, 198, 203, 227, 231, 240, 271, 273, 279, 281, 305, 315, 349, 351, 379, 391, 400, 407, 423, 423, 424, 436, 458, 463, 515, 541, 550, 575, 591, 598], "q = (1, 0, 1/2)": [52, 65, 67, 73, 74, 77, 79, 85, 102, 107, 111, 113, 123, 138, 156, 161, 189, 199, 218, 235, 248, 260, 283, 288, 300, 318, 330, 352, 373, 378, 393, 397, 410, 418, 419, 426, 430, 435, 485, 499, 530, 555, 575, 585, 602]}, "dispersion_cm-1": {"(ζ, 0, 0)": {"ζ = 0": [0, 0, 0, 68, 71, 75, 86, 100, 101, 105, 109, 119, 120, 137, 155, 180, 192, 223, 225, 238, 253, 261, 271, 273, 282, 288, 295, 352, 378, 382, 397, 403, 408, 417, 429, 430, 435, 439, 478, 512, 521, 576, 578, 589, 591], "ζ = 1/2*": [31, 38, 57, 68, 68, 75, 87, 90, 97, 102, 111, 112, 120, 146, 166, 177, 189, 216, 223, 239, 243, 267, 273, 281, 284, 288, 301, 351, 370, 381, 393, 402, 407, 420, 425, 425, 434, 452, 470, 513, 529, 564, 577, 591, 594], "ζ = 1": [51, 65, 66, 66, 72, 74, 82, 93, 94, 100, 112, 120, 122, 129, 174, 175, 198, 203, 227, 231, 240, 271, 273, 279, 281, 305, 315, 349, 351, 379, 391, 400, 407, 423, 423, 424, 436, 458, 463, 515, 541, 550, 575, 591, 598]}, "(0, ζ, 0)": {"ζ = 0": [0, 0, 0, 64, 68, 75, 86, 100, 102, 104, 109, 119, 120, 132, 155, 172, 180, 210, 223, 244, 253, 261, 271, 273, 276, 295, 343, 364, 371, 378, 382, 403, 408, 416, 417, 429, 439, 446, 478, 513, 540, 576, 577, 578, 589], "ζ = 1/2*": [37, 73, 79, 96, 98, 104, 107, 122, 128, 138, 139, 150, 175, 190, 192, 197, 201, 208, 220, 233, 235, 279, 284, 294, 297, 311, 328, 338, 366, 367, 378, 383, 387, 400, 409, 426, 454, 459, 463, 492, 522, 533, 537, 561, 574], "ζ = 1": [51, 65, 66, 66, 72, 74, 82, 93, 94, 100, 112, 120, 122, 129, 174, 175, 198, 203, 227, 231, 240, 271, 273, 279, 281, 305, 315, 349, 351, 379, 391, 400, 407, 423, 423, 424, 436, 458, 463, 515, 541, 550, 575, 591, 598]}, "(0, 0, ζ)": {"ζ = 0": [0, 0, 0, 68, 71, 75, 86, 100, 101, 106, 109, 119, 120, 140, 155, 172, 180, 216, 223, 238, 248, 253, 261, 275, 288, 295, 352, 353, 378, 382, 392, 397, 408, 417, 429, 430, 438, 439, 478, 480, 540, 571, 578, 589, 602], "ζ = 1/4*": [20, 28, 56, 57, 70, 79, 90, 98, 100, 102, 115, 117, 121, 138, 149, 158, 176, 213, 237, 237, 250, 254, 271, 282, 287, 301, 344, 352, 377, 378, 385, 395, 418, 419, 428, 429, 436, 441, 468, 485, 543, 567, 583, 587, 600], "ζ = 1/2": [37, 42, 49, 57, 83, 91, 97, 99, 104, 104, 111, 115, 119, 133, 133, 145, 176, 215, 236, 244, 247, 257, 279, 287, 298, 304, 337, 352, 361, 379, 389, 392, 421, 424, 425, 429, 434, 443, 460, 487, 545, 566, 584, 588, 599]}}, "density_of_states": {"bin_width_cm-1": 40, "percent_of_modes": [1, 7, 12, 9, 8, 7, 5, 8, 6, 8, 9, 6, 3, 6, 5, 0]}, "mean_frequency_cm-1": 286, "mean_frequency_by_element_cm-1": {"Sm": 143, "O": 381}, "debye_temperature_of_the_mean_frequency_K": 548, "widest_gap_cm-1": 0, "zero_point_energy_meV_per_atom": 53.1, "vibrational_free_energy_meV_per_atom": {"50 K": 53, "100 K": 50, "200 K": 38, "298 K": 17, "600 K": -86, "1000 K": -280}, "vibrational_entropy_J_per_K_mol_atoms": {"50 K": 2.4, "100 K": 7.2, "200 K": 16.7, "298 K": 24.4, "600 K": 40.1, "1000 K": 52.4}, "isochoric_heat_capacity_J_per_K_mol_atoms": {"50 K": 4.4, "100 K": 10.0, "200 K": 17.4, "298 K": 20.7, "600 K": 23.7, "1000 K": 24.5}, "isochoric_specific_heat_at_298_K_J_per_g_K": 0.298, "mean_on_site_force_constant_N_per_m": {"Sm": 236, "O": 151}, "rms_displacement_along_one_axis_at_298_K_Å": null, "rms_displacement_along_one_axis_at_0_K_Å": null, "rms_displacement_by_axis_at_298_K_Å": null}, "measured": ["The measured heat capacity is 22.9 J/(K·mol of atoms), at 298.15 K, from low-temperature heat-capacity measurements (assessed by Konings et al., Journal of Physical and Chemical Reference Data, 2014).", "The measured standard entropy is 30.12 J/(K·mol of atoms), at 298 K (assessed by Konings et al., Journal of Physical and Chemical Reference Data, 2014).", "A measured heat capacity is at constant pressure, and so tends to lie above one at constant volume. It also includes any share of the spins and of the conduction electrons.", "A measured entropy includes any share of the spins and of the conduction electrons, and what expansion adds, which a value at a fixed volume leaves out.", "Measured on Sm2O3 (phase not stated): Debye temperature 426 K.", "Measured: heat capacity 27.37 cal/(mol K) (monoclinic, 298 K).", "Measured: heat capacity 114 J/(mol K) (298.15 K, evaluated compilation).", "Measured: heat capacity 27.37 cal/(mol K), or 22.9 J/(K·mol of atoms) (monoclinic, 298 K).", "Measured on Sm2O3 (Ia-3): highest zone-centre phonon 554 cm⁻¹ (powder, Raman).", "Measured: standard entropy 151 J/(mol K) (298.15 K, evaluated compilation).", "Measured: standard entropy 150.6 J/(mol K) (298.15 K, low-temperature calorimetry)."], "structure": {"cell": {"a": 14.229, "b": 3.614, "c": 8.856, "beta": 99.91}, "sites": [["Sm", "4i", 0.1348, 0, 0.4879], ["Sm", "4i", 0.1904, 0, 0.1377], ["Sm", "4i", 0.4663, 0, 0.188], ["O", "2a", 0, 0, 0], ["O", "4i", 0.027, 0, 0.6558], ["O", "4i", 0.2964, 0, 0.3743], ["O", "4i", 0.3248, 0, 0.0279], ["O", "4i", 0.3712, 0, 0.7155]], "relaxed_in": "r²SCAN", "starting_structure": "a measured one from the Crystallography Open Database"}, "ground_state": {"method": "r²SCAN", "program": "our DFT code", "energy_above_hull_meV_per_atom": 14, "magnetic_order_without_4f_moments": "none"}, "notes_on_the_results": {"notes": ["No mode is imaginary at the wavevectors that were calculated. Between them the interpolation dips to 24i cm⁻¹ in a few modes, which is probably its own error. Calculated directly at q = (1, 1/3, 0), where it gave 17i, the lowest mode is 37 cm⁻¹.", "The zone's boundary is listed only where a wave doubles the cell. The softest mode there has 86% of its kinetic energy on Sm and 14% on O. O moves furthest.", "The spectrum has no gap wider than 6 cm⁻¹.", "The displacements are unsettled and may be far off, and the sums at 50 to 200 K are less sure than the rest, since they rest on the longest waves, which the interpolation makes too soft.", "The remaining notes are on the crystal's structure and ground state.", "The crystal lies 14 meV per atom above another structure of this formula, a measured one (COD 1537836) in space group Ia-3."]}, "run_times": {"this_property": ["Our DFT code, r²SCAN single point, 36 runs (15 atoms): from 25 s to 37 s (both of those: 64 k-points) on 4 vCPUs (AMD EPYC), summing to 19 min.", "Our DFT code, r²SCAN single point, 122 runs: from 11 s (30 atoms, 32 k-points) to 38 s (45 atoms, 18 k-points) on 16 vCPUs (AMD EPYC), summing to 46 min.", "Our DFT code, r²SCAN DFPT permittivity and Born charges with their ground state (15 atoms, 60 k-points, 80-point k-mesh for the field's response in a reduced basis, 192-point k-mesh for the sum of the electric susceptibility): 90 s on 16 vCPUs (AMD EPYC).", "phonopy, phonon spectrum and thermal properties from given force constants (15 atoms): 7 s on 4 vCPUs (AMD EPYC).", "phonopy, phonon density of states from given force constants (15 atoms): 4 s on 4 vCPUs (AMD EPYC).", "phonopy, phonon dispersion from given force constants (15 atoms): 2 s on 4 vCPUs (AMD EPYC).", "Together these used 14 vCPU-hours."]}}